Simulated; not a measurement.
{"formula": "Ho2S3", "space_group": "Pnma", "property": "lattice thermal conductivity", "of": {"temperature_K": 300}, "method": {"name": "the phonons' Boltzmann equation with three-phonon, four-phonon and isotope scattering, and wave-like tunnelling between branches, on forces from r²SCAN", "program": "Our DFT code, phono3py 4.13 and FourPhonon 1.3, with our own scripts for the force constants", "known_error": "In our test of r²SCAN near 300 K on 44 crystals that are bonded in three dimensions, it lay typically 13% above single crystals' measured values and 50% above polycrystals', and one in ten was off by a factor of 2."}, "notes": ["The conductivity is a mean over directions, for the perfect lattice as it is at 0 K, whether or not that survives to this temperature.", "The force constants were fitted to the forces in 70 randomly displaced supercells, with Born charges found by perturbation theory in our DFT code with r²SCAN.", "The strongest bonds set the cubic forces' share, which says little of a loosely held atom.", "The carriers' medians are weighted by the heat that each mode carries, and that of the free path needn't be the product of the other two. These medians follow whichever modes still carry the heat, so more scattering can raise them.", "Branches are counted from the lowest at each wavevector.", "The phonons' mesh has 325 wavevectors, and a listed mode's share of the heat is that of all its equivalent wavevectors together. The modes nearest Γ also stand for the longer waves that the mesh misses, so their shares, and those of the lowest frequencies, depend on the mesh.", "Tunnelling between branches is in the conductivity, and is left out of the shares of the heat and of the medians.", "The 4f levels of Ho, which scatter phonons and hold heat in a real crystal, are left out.", "An element's sites are numbered in the order in which the structure lists them.", "Wavevectors q are in the reciprocal axes of the conventional cell.", "Our tests of these vibrations against measurement had no crystal with a partly filled 4f shell in the core.", "The remaining notes are on the crystal's structure and ground state.", "A real form can lie above another if it is made at high pressure or temperature. DFT can also misrank two forms, as r²SCAN puts rutile above anatase, and hcp Co above bcc.", "Ho is calculated as trivalent, with its 4f electrons held in the core, so their moment and levels are left out. Its PAW file is pslibrary's, regenerated with an added f projector that was set by agreement with VASP."], "caution": "The crystal's structure or ground state is in some doubt; see the notes after the results.", "values": {"conductivity_W_per_m_K": 3.5, "conductivity_by_axis_W_per_m_K": {"a": 2.9, "b": 4.5, "c": 3.0}, "isotopically_pure_conductivity_W_per_m_K": 3.5, "conductivity_in_100_nm_grains_W_per_m_K": 2.5, "conductivity_by_axis_within_one_100_nm_grain_W_per_m_K": {"a": 2.1, "b": 3.3, "c": 2.0}, "frequency_below_which_heat_is_carried_in_100_nm_grains_cm-1": {"50%": 65, "90%": 131}, "percent_of_heat_by_the_lowest_three_branches_in_100_nm_grains": 41, "lattice_thermal_diffusivity_mm2_per_s": 1.9, "isochoric_heat_capacity_MJ_per_m3_K": 1.81, "heat_carriers": {"median_free_path_nm": 25, "median_speed_km_per_s": 2.3, "median_lifetime_ps": 11, "percent_of_heat_capacity_that_carries_half_the_heat": 1.3}, "frequency_below_which_heat_is_carried_cm-1": {"50%": 51, "90%": 116}, "percent_of_heat_by_frequency_cm-1": {"0 to 40": 37, "40 to 60": 20, "60 to 80": 17, "80 to 100": 10, "100 to 120": 7, "120 to 140": 4, "140 to 160": 1, "over 160": 4}, "percent_of_heat_by_branch": {"1": 18, "2": 15, "3": 20, "4": 3, "5": 6, "6": 6, "7 to 60": 32}, "modes_that_carry_the_most_heat": [{"branch": 3, "at": "q = (0, 1/13, 0)", "equivalent_wavevectors": 2, "frequency_cm-1": 34, "speed_km_per_s": 4.9, "lifetime_ps": 50, "percent_of_heat": 4.3}, {"branch": 3, "at": "q = (0, 0, 1/5)", "equivalent_wavevectors": 2, "frequency_cm-1": 26, "speed_km_per_s": 4.0, "lifetime_ps": 71, "percent_of_heat": 3.9}, {"branch": 3, "at": "q = (1/5, 1/13, 0)", "equivalent_wavevectors": 4, "frequency_cm-1": 43, "speed_km_per_s": 4.5, "lifetime_ps": 20, "percent_of_heat": 2.4}, {"branch": 3, "at": "q = (1/5, 0, 0)", "equivalent_wavevectors": 2, "frequency_cm-1": 31, "speed_km_per_s": 4.8, "lifetime_ps": 28, "percent_of_heat": 2.1}, {"branch": 3, "at": "q = (0, 1/13, 1/5)", "equivalent_wavevectors": 4, "frequency_cm-1": 44, "speed_km_per_s": 4.6, "lifetime_ps": 17, "percent_of_heat": 2.1}, {"branch": 1, "at": "q = (0, 1/13, 1/5)", "equivalent_wavevectors": 4, "frequency_cm-1": 23, "speed_km_per_s": 2.4, "lifetime_ps": 56, "percent_of_heat": 2.0}, {"branch": 1, "at": "q = (1/5, 1/13, 1/5)", "equivalent_wavevectors": 8, "frequency_cm-1": 26, "speed_km_per_s": 2.3, "lifetime_ps": 30, "percent_of_heat": 1.7}, {"branch": 2, "at": "q = (1/5, 1/13, 1/5)", "equivalent_wavevectors": 8, "frequency_cm-1": 32, "speed_km_per_s": 2.7, "lifetime_ps": 21, "percent_of_heat": 1.6}], "heat_capacity_weighted_anharmonic_linewidth_percent_of_frequency": 1.8, "cubic_forces_at_classical_thermal_displacements_percent_of_harmonic": 15, "four_phonon_percent_of_heat_carrying_phonons_scattering": 6, "tunnelling_percent_of_conductivity": 6}, "structure": {"cell": {"a": 10.563, "b": 3.839, "c": 10.436}, "sites": [["Ho", "4c", 0.0103, 0.25, 0.1867], ["Ho", "4c", 0.1918, 0.25, 0.5039], ["S", "4c", 0.119, 0.25, 0.9443], ["S", "4c", 0.273, 0.25, 0.1949], ["S", "4c", 0.4539, 0.25, 0.873]], "relaxed_in": "r²SCAN", "starting_structure": "a calculated one from the Materials Project"}, "ground_state": {"method": "r²SCAN", "program": "our DFT code", "energy_above_hull_meV_per_atom": 14, "magnetic_order_without_4f_moments": "none"}, "notes_on_the_results": {"notes": ["The conductivity would be 6% higher without four-phonon scattering, and unchanged in the relaxation-time approximation.", "Our own correction for the longest sound waves, which phono3py's mesh samples poorly, gives 13% of the conductivity.", "The grains' walls are taken to scatter every phonon. The conductivity in grains includes 0.21 W/(m K) of tunnelling, which was calculated again with the walls' scattering added to the modes' widths. The values by axis within one grain include tunnelling.", "Tunnelling isn't calculated again for the mean values without four-phonon scattering and with one isotope of each element, but is held at 0.20 W/(m K).", "By the fitted force constants, the lowest optical mode at Γ is 48 cm⁻¹, with 89% of its kinetic energy on Ho (69% on Ho2 and 20% on Ho1) and 11% on S; and the lowest mode of the waves that double the cell, at q = (1/2, 0, 0), is 38 cm⁻¹, moving the atoms mostly along c, with 82% of its kinetic energy on Ho (48% on Ho2 and 34% on Ho1) and 18% on S. Under 40 cm⁻¹ the fit can be off by tens of cm⁻¹, and can hide a weak instability. A mode can be low because its atoms are heavy, so these shares needn't show which atom is held most loosely.", "A separate calculation of its harmonic spectrum, by frozen waves, found no imaginary mode at its own wavevectors.", "The remaining notes are on the crystal's structure and ground state.", "The crystal lies 14 meV per atom above another structure of this formula, one built by analogy with a form of Tm₂S₃, in space group Ia-3.", "At its size, the gap in r²SCAN is typically 20 to 40% too narrow, by our tests, and can be under half the real one."]}, "run_times": {"this_property": ["Drawing of randomly displaced supercells: 2 s on 4 vCPUs (AMD EPYC).", "Our DFT code, r²SCAN single point, 74 runs: from 11 s (60 atoms, 2×2×2 k-mesh) to 94 s (100 atoms, 18 k-points) on 16 vCPUs, summing to 31 min.", "Our DFT code, r²SCAN DFPT permittivity and Born charges with their ground state (20 atoms, 72 k-points, 504-point k-mesh for the field's response in a reduced basis): 5.0 min on 16 vCPUs (AMD EPYC).", "phono3py and FourPhonon, phonon Boltzmann transport with three-phonon scattering and randomly sampled four-phonon processes, after a fit of force constants to given forces (20 atoms, 325 three-phonon q-points): 3.6 min on 16 vCPUs (AMD EPYC).", "Together these used 11 vCPU-hours."]}}